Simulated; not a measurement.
{"formula": "Ti2V5Mo4", "space_group": "C2/m", "property": "Bader charges", "method": {"name": "r²SCAN, with Bader's analysis of the density", "program": "our DFT code", "known_error": "In our tests on over 100 crystals, our DFT code's and VASP's mean charges of an element differed by 0.01 e in the median, and by about 0.3 e at most, in perchlorates, where our DFT code's match a calculation with all the electrons."}, "notes": ["Sites are numbered by element in the order of the structure's list, and are given only where an element's atoms differ by 0.05 e or more.", "A Bader charge is not an oxidation state: in a salt it's usually smaller, and in an alloy it also counts how the atoms share the space.", "Our own script averages the atoms' charges, and gives any maximum of the density on a bond between two like atoms of a non-metal or metalloid to those atoms.", "Electrons between the atoms, as in an electride, count as an atom's unless the density has a maximum there."], "structure": {"cell": {"a": 15.464, "b": 3.092, "c": 7.047, "beta": 107.25}, "sites": [["Ti", "4i", 0.0908, 0, 0.4574], ["V", "2a", 0, 0, 0], ["V", "4i", 0.1812, 0, 0.9106], ["V", "4i", 0.2651, 0, 0.3536], ["Mo", "4i", 0.3604, 0, 0.815], ["Mo", "4i", 0.4479, 0, 0.2599]], "relaxed_in": "r²SCAN", "starting_structure": "a calculated one from the Alexandria database"}, "values": {"mean_charges_e": {"Ti": 1.04, "V": 0.38, "Mo": -0.99}, "charges_of_unlike_sites_e": {"V1": 0.62, "V2": 0.43, "V3": 0.21, "Mo1": -0.96, "Mo2": -1.02}, "mean_basin_volumes_Å3": {"Ti": 10.6, "V": 12.3, "Mo": 19.5}}, "ground_state": {"method": "r²SCAN", "program": "our DFT code", "energy_above_hull_meV_per_atom": 45, "magnetic_order": "none"}, "run_times": {"this_property": ["Our DFT code, r²SCAN single point with Bader charges (11 atoms, 648 k-points): 24 s on 16 vCPUs (AMD EPYC)."]}}